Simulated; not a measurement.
{"formula": "Nb3AsTe3", "space_group": "P6_3/m", "property": "relaxed structure and formation energy", "method": {"name": "r²SCAN", "program": "dft", "known_error": "On compounds other than oxides and halides in our tests, it missed measured formation enthalpies by 0.06 eV per atom and volumes by 1.6% on average. Its competing phases and elements may have used any of our builds. Put on one zero, their energies agreed within 0.13 meV per atom in nine of ten, but about one magnetic run in fifty ended in another state."}, "notes": ["A learned potential took the relaxation's first steps, and DFT finished it. No distortion of lower symmetry was looked for, except any that an order of spins or orbitals brings, so the crystal may be unstable against one.", "The values with spin–orbit coupling rest on a further run, with no atom moved. All the others leave it out.", "The hull is built from a list of measured and predicted phases of these elements, in the same method. Most of those were relaxed by a learned potential and then loosely by DFT, which in a few left the potential's cell as it was.", "In our tests the cohesive energies of 22 transition metals missed by 0.4 eV per atom on average, and a compound carries its elements' errors in proportion.", "The states at the Fermi level are averaged over about 0.1 eV.", "Our list of phases has no other structure of this formula, so none was compared."], "values": {"formation_energy_eV_per_atom": -0.636, "energy_above_hull_meV_per_atom": 0, "cohesive_energy_eV_per_atom": 4.78, "band_gap_eV": 0.0, "states_at_fermi_level_per_eV_per_atom": 0.35, "unenhanced_sommerfeld_coefficient_mJ_per_K2_per_mol_of_atoms": 0.83, "density_g_per_cm3": 7.16, "volume_Å3_per_atom": 24.4, "magnetic_order": "none", "formation_energy_with_spin_orbit_eV_per_atom": -0.632, "band_gap_with_spin_orbit_eV": 0.0, "states_at_fermi_level_with_spin_orbit_per_eV_per_atom": 0.35, "dimensions_of_bonding": 3, "is_polar": false, "nearest_neighbours_Å": {"Nb–As": 2.67, "Nb–Te": 2.75}, "neighbours": {"Nb": "2 As at 2.67 Å, 4 Te (1 at 2.75, 2 at 2.80 and 1 at 2.97 Å) and 4 Nb (2 at 3.15 and 2 at 3.44 Å) [NbAs₂Te₄ octahedron, angles 79 to 111°]", "As": "6 Nb at 2.67 Å", "Te": "4 Nb (1 at 2.75, 2 at 2.80 and 1 at 2.97 Å)"}, "lowest_mixture_of_other_formulas": [{"formula": "Nb3Te4", "space_group": "P6_3/m", "share_of_atoms": 0.5, "formation_energy_eV_per_atom": -0.559, "structure_is_from": "the Materials Project"}, {"formula": "NbAs", "space_group": "I4_1md", "share_of_atoms": 0.286, "formation_energy_eV_per_atom": -0.792, "structure_is_from": "the Materials Project"}, {"formula": "NbTe2", "space_group": "P6_3/mmc", "share_of_atoms": 0.214, "formation_energy_eV_per_atom": -0.546, "structure_is_by_analogy": true}], "energy_above_that_mixture_meV_per_atom": -13}, "structure": {"cell": {"a": 10.495, "c": 3.581}, "sites": [["Nb", "6h", 0.5043, 0.1256, 0.25], ["As", "2c", "1/3", "2/3", 0.25], ["Te", "6h", 0.3305, 0.2788, 0.25]], "relaxed_in": "r²SCAN", "before_relaxation": {"source": "a calculated one from the Materials Project", "space_group": "P6_3/m", "cell": {"a": 10.523, "c": 3.583}, "sites": [["Nb", "6h", 0.5041, 0.1248, 0.25], ["As", "2c", "1/3", "2/3", 0.25], ["Te", "6h", 0.3301, 0.2782, 0.25]]}}, "notes_on_the_results": {"notes": ["Through its 2 As and 4 Te, Nb shares faces with 2 Nb, edges with 4 Nb, and corners with 8 Nb (Nb–As/Te–Nb 124 to 136°).", "The formation energy is relative to bcc Nb, black As (not its usual form) and trigonal Te.", "The NbTe₂ in the mixture lies 8 meV per atom below a measured form, which is in space group C2/m (COD 2310357).", "The relaxed crystal is itself among the listed phases, one from the Materials Project, and the Materials Project or the COD lists a sample in its space group.", "No lower state came from starting with parallel or opposed spins."]}, "run_times": {"relaxation_and_ground_state": ["r²SCAN single point, 2 runs (14 atoms): 14 s (160 k-points, light settings) and 20 s (63 k-points, spin-polarised) on 4 vCPUs (AMD EPYC).", "r²SCAN single point, 9 runs: from 9 s (14 atoms, 160 k-points, spin-polarised, light settings) to 29 s (28 atoms, 80 k-points, spin-polarised, light settings) on 16 vCPUs (AMD EPYC), summing to 2.4 min.", "r²SCAN relaxation (14 atoms, 160 k-points, 6 steps): 13 s on 16 vCPUs (AMD EPYC).", "r²SCAN single point with band energies (14 atoms, 176 k-points, bands at 118 k-points): 18 s on 16 vCPUs (AMD EPYC).", "r²SCAN single point with density of states (14 atoms, 72 k-points, 576-point k-mesh for the density of states): 31 s on 16 vCPUs (Intel Xeon).", "r²SCAN+SOC single point with density of states (14 atoms, 72 k-points, 576-point k-mesh for the density of states): 34 s on 16 vCPUs (AMD EPYC).", "Together these used 65 vCPU-minutes."]}}